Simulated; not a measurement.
{"material": "amorphous SiO₂/largely crystalline HfO₂ with an oxide layer of 50% Nb and 50% Tl", "family": "dipole layers between amorphous silica and largely crystalline hafnia", "design": {"dopant": "Nb", "codopant": "Tl", "share": 50}, "added_cations_1e14_per_cm2": {"Nb": 3.63, "Tl": 3.63}, "method": "Learned potentials made this structure. NEP89 quenched the two films, and PET-MAD relaxed them, and then, with every mass set to 25 u, melted the middle of the stack at 5000 K, held it at 3200 K for 4.5 ps, cooled it to 1400 K in 9 ps and then to 100 K, and relaxed it. r²SCAN at 500 eV (PAW, Γ point, dipole correction) then relaxed it for up to 12 steps, towards 0.12 eV/Å. Atoms tagged 0 stayed where the potentials put them, and those tagged 2 moved as one body. The undoped stacks' and crystalline oxides' values were calculated beforehand in the DFT code, with the same PAW files. A threshold shift is the vacuum step of a blank, which is the same stack with a layer of HfO₂, less this stack's.", "check_against_measurements": "This method missed its check: for six elements, differences between mean shifts were 0.32 V off, where 0.25 was allowed and predicting no change gives 0.44. That supports a large change's direction, and not its size. The other quantities are unchecked. No measured shift was compared for Nb. No measured shift was compared for Tl.", "limits": "There is no silicon channel, gate metal or fixed charge, and the layer was put at the interface by hand. The potentials have no explicit long-range electrostatics. PET-MAD's energies favour large dipoles more than r²SCAN's do, so it probably exaggerates differences between layers. The slab's free faces can set its gap. The melt's height is fixed by an assumed volume for each oxide, which the added thickness mostly repeats.", "note": "This is one small glass. Its step scatters from glass to glass by 0.6 to 1.2 V, depending on the layer, so only the mean of many is a prediction. A state's shares are as the DFT code divides it among the atoms, and another division would give other shares.", "zero_of_the_shifts": "The blank only adds HfO₂ to HfO₂, which should shift nothing, yet its vacuum step lies 0.26 ± 0.05 V from that of the stack with no layer, for an unknown cause. So the zero of these shifts is unsure by about that much, and those from the blank were mostly more negative than the measured ones.", "threshold_shift_of_all_cells_V": {"mean": -0.577, "standard_error": 0.077, "cells": 125, "mean_from_the_stack_with_no_layer": -0.313}, "r2SCAN": {"vacuum_step_hafnia_less_silica_eV": -1.066, "slab_gap_eV": 3.136, "highest_filled_state_shares": {"Si": 0.0, "O": 0.58, "Hf": 0.04, "Tl": 0.37, "Nb": 0.01}, "lowest_empty_state_shares": {"Si": 0.01, "O": 0.34, "Hf": 0.02, "Tl": 0.16, "Nb": 0.47}, "threshold_shift_V": -0.182, "largest_force_left_eV_per_angstrom": 1.652, "dopants": {"Nb": {"effective_coordination_number": 4.54, "oxygen_bond_angstrom": 1.928, "share_of_its_oxygens_on_Si": 0.17, "share_of_its_oxygens_on_Hf": 0.61}, "Tl": {"effective_coordination_number": 3.24, "oxygen_bond_angstrom": 2.667, "share_of_its_oxygens_on_Si": 0.23, "share_of_its_oxygens_on_Hf": 0.62}}, "Si_O_Si_bridges": 46, "oxygens_on_one_Si": 4, "O_O_bonds": 0}, "structure_from_the_learned_potentials": {"cell_angstrom": [10.5, 10.5, 30.0], "elements": "Si O O O O O O Si O Si O O Si O Si Si O O O O O O O Si O Si Si Si O Si O O Si O Si O O O Si Si O O O O O O Si Si O O O O O O Si Si O O O O O Si Si O O O O Si O Si O Si Hf O O Hf O O Hf Hf Hf O O Hf O O Hf O O O O O O Hf Hf O O Hf O O O O O O O O Hf O O Hf O O Hf Hf O O Hf O O O O O O Hf O Hf O O O Hf O O O Hf Hf Hf Hf O O O O O Hf Hf Tl Tl O O Nb O O O Nb O O O O Nb Tl O Nb O Tl O", "tags": "11101010101011101001100101010110001111101001011000011100110100110100000121111222111222112121221211121112111222122122121122212111121221212121222211111111111111111111", "positions_angstrom": [[7.421, 4.402, 14.491], [1.977, 10.199, 11.558], [2.345, 3.749, 16.912], [4.388, 4.452, 6.361], [2.572, 7.397, 11.933], [7.135, 4.186, 6.294], [2.005, 2.355, 11.973], [8.097, 5.47, 6.67], [5.496, 2.805, 12.047], [2.338, 1.19, 6.106], [6.326, 1.315, 10.108], [5.652, 2.505, 7.738], [5.521, 7.326, 9.942], [6.956, 6.569, 10.152], [8.972, 4.749, 11.771], [0.326, 8.301, 8.73], [8.176, 8.707, 11.781], [5.387, 7.601, 8.339], [7.51, 8.94, 7.272], [6.675, 0.188, 12.35], [3.881, 5.01, 12.525], [2.685, 3.723, 8.073], [7.8, 0.941, 7.863], [1.214, 3.525, 11.125], [9.202, 10.196, 5.717], [5.686, 1.265, 11.632], [0.176, 9.542, 6.048], [3.174, 5.944, 11.428], [9.549, 5.746, 5.969], [2.825, 1.067, 11.371], [9.42, 6.257, 11.405], [5.148, 8.707, 6.077], [6.307, 1.23, 8.51], [0.181, 9.492, 7.662], [1.671, 8.615, 11.328], [5.948, 4.482, 13.839], [9.5, 8.259, 9.651], [4.251, 6.386, 10.306], [7.35, 5.19, 9.398], [5.132, 10.328, 6.333], [8.448, 4.724, 13.257], [1.743, 5.409, 6.133], [5.978, 4.854, 8.575], [1.971, 4.947, 10.9], [0.517, 6.892, 7.94], [3.241, 1.592, 9.869], [4.72, 3.761, 13.156], [0.481, 6.482, 6.366], [0.49, 7.967, 5.58], [2.345, 2.781, 5.648], [3.814, 0.568, 5.788], [5.644, 8.562, 11.027], [1.608, 8.464, 9.708], [10.251, 3.746, 11.743], [2.765, 4.144, 6.503], [6.256, 7.944, 7.008], [7.94, 4.234, 10.591], [6.496, 8.306, 13.664], [8.501, 5.274, 8.245], [4.244, 0.618, 11.956], [6.557, 0.323, 5.67], [7.849, 10.387, 6.601], [6.662, 9.034, 12.248], [0.196, 8.446, 11.973], [1.267, 0.123, 5.476], [0.951, 2.779, 9.684], [5.297, 0.058, 7.959], [2.272, 2.344, 8.819], [1.971, 1.234, 7.689], [5.749, 4.013, 7.184], [7.004, 6.656, 6.39], [9.39, 7.848, 11.223], [10.003, 2.341, 24.089], [5.44, 7.317, 16.47], [7.177, 4.157, 20.722], [0.643, 5.734, 20.358], [9.894, 3.942, 20.338], [3.605, 4.09, 24.516], [2.162, 7.589, 22.994], [4.753, 5.838, 24.082], [7.24, 1.945, 16.706], [4.609, 0.715, 20.576], [4.65, 7.584, 20.526], [10.001, 5.84, 24.097], [6.003, 5.839, 22.497], [6.045, 0.588, 24.463], [0.528, 2.257, 20.458], [4.615, 4.14, 20.657], [8.853, 7.592, 24.524], [4.589, 5.52, 18.529], [8.856, 0.597, 24.524], [1.999, 0.621, 20.842], [8.854, 4.089, 24.519], [4.751, 9.336, 24.087], [0.747, 9.475, 20.355], [0.752, 9.334, 22.512], [7.343, 2.174, 18.901], [8.363, 4.356, 19.026], [5.346, 1.84, 16.204], [0.796, 4.092, 24.462], [7.251, 7.538, 20.806], [6.975, 3.936, 17.411], [8.233, 7.959, 16.798], [3.28, 9.337, 22.7], [1.634, 9.879, 18.635], [2.841, 1.114, 16.787], [3.169, 4.1, 19.18], [8.532, 2.342, 22.7], [0.796, 0.59, 24.462], [7.418, 7.591, 22.99], [9.902, 0.579, 20.769], [3.604, 7.588, 24.514], [10.003, 9.34, 24.099], [5.678, 5.943, 20.403], [8.531, 9.343, 22.713], [3.277, 5.839, 22.698], [8.489, 0.451, 19.263], [0.759, 2.34, 22.506], [7.03, 9.441, 18.926], [9.614, 9.066, 19.236], [0.751, 5.843, 22.51], [3.283, 2.338, 22.705], [6.045, 4.095, 24.462], [5.793, 2.364, 20.343], [3.605, 0.587, 24.518], [5.567, 9.388, 20.33], [1.917, 4.064, 20.904], [1.868, 2.445, 18.941], [9.47, 6.198, 19.281], [7.419, 0.592, 22.996], [1.431, 7.6, 20.795], [8.53, 5.842, 22.709], [6.044, 7.585, 24.458], [8.154, 7.755, 18.929], [7.416, 4.092, 22.99], [3.223, 0.65, 18.95], [4.751, 2.339, 24.094], [7.135, 0.618, 20.883], [6.005, 2.345, 22.512], [7.788, 2.944, 15.061], [0.795, 7.591, 24.472], [6.006, 9.335, 22.505], [2.167, 4.088, 22.989], [2.168, 0.588, 22.991], [0.128, 9.981, 16.312], [10.041, 6.204, 15.934], [4.355, 9.57, 18.691], [8.498, 0.527, 17.187], [3.681, 2.557, 16.023], [9.742, 4.192, 17.373], [6.448, 10.042, 15.891], [1.815, 5.567, 18.833], [0.583, 2.866, 17.285], [4.629, 4.432, 16.126], [3.743, 2.858, 14.089], [7.008, 6.011, 18.71], [10.047, 1.867, 18.636], [6.763, 8.357, 15.648], [9.207, 0.968, 10.698], [7.42, 5.663, 15.518], [5.818, 5.421, 17.018], [0.315, 1.98, 15.792], [2.924, 7.782, 17.654], [4.422, 2.458, 18.697]]}, "structure_after_r2SCAN": {"cell_angstrom": [10.5, 10.5, 30.0], "elements": "Si O O O O O O Si O Si O O Si O Si Si O O O O O O O Si O Si Si Si O Si O O Si O Si O O O Si Si O O O O O O Si Si O O O O O O Si Si O O O O O Si Si O O O O Si O Si O Si Hf O O Hf O O Hf Hf Hf O O Hf O O Hf O O O O O O Hf Hf O O Hf O O O O O O O O Hf O O Hf O O Hf Hf O O Hf O O O O O O Hf O Hf O O O Hf O O O Hf Hf Hf Hf O O O O O Hf Hf Tl Tl O O Nb O O O Nb O O O O Nb Tl O Nb O Tl O", "tags": "11101010101011101001100101010110001111101001011000011100110100110100000121111222111222112121221211121112111222122122121122212111121221212121222211111111111111111111", "positions_angstrom": [[7.626, 5.295, 14.416], [2.147, 10.158, 11.572], [2.704, 4.599, 17.034], [4.388, 4.452, 6.361], [2.562, 7.37, 11.953], [7.135, 4.186, 6.294], [1.978, 2.333, 12.026], [8.097, 5.47, 6.67], [5.767, 2.892, 12.334], [2.338, 1.19, 6.106], [6.202, 1.461, 10.093], [5.652, 2.505, 7.738], [5.521, 7.352, 9.934], [6.955, 6.601, 10.124], [9.114, 5.012, 11.684], [0.326, 8.301, 8.73], [8.172, 8.605, 11.817], [5.387, 7.601, 8.339], [7.51, 8.94, 7.272], [6.742, 0.214, 12.265], [4.011, 5.049, 12.532], [2.685, 3.723, 8.073], [7.8, 0.941, 7.863], [1.228, 3.532, 11.154], [9.202, 10.196, 5.717], [5.774, 1.399, 11.679], [0.176, 9.542, 6.048], [3.228, 5.938, 11.464], [9.549, 5.746, 5.969], [2.868, 1.096, 11.399], [9.714, 6.347, 10.985], [5.148, 8.707, 6.077], [6.307, 1.23, 8.51], [0.181, 9.492, 7.662], [1.709, 8.613, 11.332], [6.19, 4.994, 13.794], [9.487, 8.437, 9.595], [4.264, 6.414, 10.313], [7.358, 5.205, 9.414], [5.132, 10.328, 6.333], [8.584, 5.546, 13.107], [1.743, 5.409, 6.133], [5.978, 4.854, 8.575], [2.068, 4.907, 10.941], [0.517, 6.892, 7.94], [3.24, 1.612, 9.882], [5.012, 4.018, 13.33], [0.481, 6.482, 6.366], [0.49, 7.967, 5.58], [2.345, 2.781, 5.648], [3.814, 0.568, 5.788], [5.648, 8.643, 10.926], [1.604, 8.432, 9.717], [10.306, 3.89, 11.849], [2.765, 4.144, 6.503], [6.256, 7.944, 7.008], [8.003, 4.354, 10.647], [6.366, 8.372, 13.569], [8.501, 5.274, 8.245], [4.306, 0.833, 12.037], [6.557, 0.323, 5.67], [7.849, 10.387, 6.601], [6.646, 9.054, 12.176], [0.212, 8.558, 11.964], [1.267, 0.123, 5.476], [0.982, 2.813, 9.709], [5.297, 0.058, 7.959], [2.272, 2.344, 8.819], [1.971, 1.234, 7.689], [5.749, 4.013, 7.184], [7.004, 6.656, 6.39], [9.444, 7.946, 11.132], [10.179, 3.512, 24.289], [5.649, 8.18, 16.554], [7.412, 5.249, 20.891], [0.924, 6.929, 20.552], [10.15, 5.261, 20.794], [3.781, 5.26, 24.716], [2.339, 8.759, 23.194], [4.93, 7.008, 24.282], [7.739, 3.163, 16.946], [4.774, 1.836, 20.766], [4.805, 8.614, 20.745], [10.178, 7.011, 24.298], [6.179, 7.01, 22.697], [6.221, 1.758, 24.664], [0.631, 3.488, 20.683], [4.815, 5.193, 20.766], [9.03, 8.762, 24.725], [4.789, 6.55, 18.634], [9.033, 1.768, 24.724], [2.123, 1.771, 21.042], [9.031, 5.259, 24.72], [4.928, 10.506, 24.288], [0.84, 10.631, 20.575], [0.929, 10.504, 22.713], [7.238, 3.132, 19.01], [8.769, 5.546, 19.321], [5.95, 2.504, 16.523], [0.972, 5.262, 24.662], [7.38, 8.71, 20.983], [7.606, 5.141, 17.576], [8.443, 8.616, 16.941], [3.457, 10.508, 22.9], [1.64, 11.091, 18.822], [3.257, 1.862, 17.062], [3.345, 5.18, 19.294], [8.708, 3.512, 22.9], [0.973, 1.761, 24.662], [7.594, 8.761, 23.191], [10.054, 1.799, 20.852], [3.781, 8.759, 24.715], [10.18, 10.51, 24.3], [5.878, 7.014, 20.626], [8.708, 10.513, 22.913], [3.453, 7.009, 22.899], [8.554, 1.575, 19.482], [0.936, 3.51, 22.707], [7.126, 10.535, 19.107], [9.699, 10.198, 19.481], [0.927, 7.014, 22.711], [3.46, 3.508, 22.906], [6.222, 5.266, 24.663], [5.962, 3.448, 20.548], [3.782, 1.757, 24.719], [5.72, 10.418, 20.58], [2.169, 5.218, 21.062], [1.916, 3.511, 19.108], [9.689, 7.396, 19.564], [7.596, 1.762, 23.196], [1.647, 8.791, 20.948], [8.706, 7.012, 22.91], [6.221, 8.756, 24.658], [8.286, 8.864, 19.06], [7.592, 5.262, 23.191], [3.34, 1.709, 19.222], [4.928, 3.509, 24.295], [7.304, 1.756, 21.108], [6.182, 3.516, 22.712], [8.217, 4.009, 15.158], [0.972, 8.761, 24.672], [6.182, 10.505, 22.706], [2.343, 5.259, 23.19], [2.345, 1.758, 23.192], [0.417, 11.019, 16.738], [10.576, 7.431, 15.925], [4.376, 10.561, 19.038], [8.768, 1.572, 17.418], [4.228, 3.278, 16.499], [10.196, 5.685, 17.459], [7.259, 10.487, 15.135], [1.966, 6.59, 18.914], [0.818, 4.182, 17.493], [5.181, 5.158, 16.387], [4.166, 3.322, 14.526], [7.19, 7.082, 18.97], [9.814, 3.616, 18.904], [7.122, 8.729, 15.474], [9.3, 1.146, 13.934], [7.517, 6.631, 15.319], [6.139, 6.397, 17.255], [0.36, 3.057, 16.211], [3.234, 8.888, 17.772], [4.516, 3.503, 18.719]]}, "run_times": ["melt and quench of 2 cells with the learned potential PET-MAD, 64 runs (164 atoms): 2,164 to 11,485 s each on 4 vCPUs (AMD EPYC, Intel Xeon).", "r²SCAN relaxation, 126 runs (164 atoms): 118 to 1,470 s each on 16 vCPUs (AMD EPYC, Intel Xeon).", "HSE06 single point, 4 runs (164 atoms): 446 to 1,003 s each on 16 vCPUs (AMD EPYC, Intel Xeon)."]}